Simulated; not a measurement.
{"formula": "BaCa2In6O12", "space_group": "P-6", "property": "Seebeck coefficient against doping and temperature", "of": {"carriers": "holes"}, "method": {"name": "Boltzmann equation at a constant relaxation time, on HSE06's bands with spin–orbit coupling, as our own script fitted them to its levels and r²SCAN's", "program": "The DFT code and BoltzTraP2 26.3.1", "known_error": "In our only tests with gaps over 1 eV in r²SCAN, on three oxides and TiCoSb, whose gaps reach 2.2 eV, it fell short of all 14 measured coefficients, typically by a third. Our checks add no k-points between the lines that a note describes, so a value can occasionally be off by several times what they show, above all where many bands cross near an edge, as in a supercell."}, "notes": ["Each mass is that of one parabolic band with as many holes and the same conductivity or Seebeck coefficient.", "The values without an axis are for grains of all orientations side by side.", "While one sign of carrier conducts, the coefficient depends on how the relaxation time changes with energy, and not on its length. The second set of values has scattering in proportion to the density of states, which in doped crystals missed measurements by more, nearly always falling short, and sometimes had the wrong sign.", "Doping only moves the Fermi level in the static crystal's bands, which is crude at 10²¹ per cm³. Phonon drag and polarons are left out, and whether the crystal can be so doped or so heated isn't calculated.", "The remaining notes are on the crystal's structure and ground state.", "The gap in r²SCAN is typically 20 to 30% too narrow, by our tests."], "caution": "Some of these results are doubtful; see the notes after them.", "values": {"net_doping_per_cm3": [1e+18, 1e+19, 1e+20, 1e+21], "seebeck_coefficient_microvolt_per_K": {"300 K": [752, 554, 356, 160], "600 K": [820, 622, 423, 227], "900 K": [869, 671, 473, 276]}, "seebeck_coefficient_with_scattering_by_density_of_states_microvolt_per_K": {"300 K": [712, 513, 317, 130], "600 K": [784, 585, 387, 190], "900 K": [833, 635, 436, 240]}, "seebeck_coefficient_by_axis_microvolt_per_K": {"a": {"300 K": [759, 560, 362, 167], "600 K": [823, 624, 426, 229], "900 K": [863, 665, 466, 269]}, "c": {"300 K": [740, 541, 343, 144], "600 K": [813, 614, 416, 221], "900 K": [884, 686, 488, 295]}}, "conductivity_over_relaxation_time_1e18_per_ohm_m_s": {"300 K": [0.007, 0.07, 0.69, 6.2], "600 K": [0.0043, 0.043, 0.42, 3.9], "900 K": [0.003, 0.03, 0.3, 2.8]}, "conductivity_over_relaxation_time_by_axis_1e18_per_ohm_m_s": {"a": {"300 K": [0.0071, 0.071, 0.71, 6.4], "600 K": [0.0046, 0.045, 0.45, 4.2], "900 K": [0.0032, 0.032, 0.32, 3.0]}, "c": {"300 K": [0.0068, 0.068, 0.67, 5.8], "600 K": [0.0037, 0.037, 0.37, 3.3], "900 K": [0.0026, 0.026, 0.26, 2.5]}}, "fermi_level_below_the_valence_band_top_eV": {"300 K": [-0.17, -0.11, -0.05, 0.02], "600 K": [-0.4, -0.28, -0.16, -0.03], "900 K": [-0.65, -0.47, -0.29, -0.11]}, "conductivity_mass_in_electron_masses": {"300 K": [4.0, 4.0, 4.1, 4.5], "600 K": [6.6, 6.6, 6.7, 7.2], "900 K": [9.4, 9.4, 9.5, 10]}, "seebeck_mass_in_electron_masses": {"300 K": [7.4, 7.4, 7.4, 6.7], "600 K": [6.3, 6.3, 6.2, 6.0], "900 K": [6.1, 6.1, 6.1, 6.0]}, "highest_power_factor_over_relaxation_time_1e10_W_per_m_K2_s": {"300 K": 16, "600 K": 20, "900 K": 22}, "doping_at_that_power_factor_per_cm3": {"300 K": 7e+20, "600 K": 1e+21, "900 K": 1e+21}, "seebeck_coefficient_at_that_power_factor_microvolt_per_K": {"300 K": 186, "600 K": 227, "900 K": 276}, "gap_of_these_bands_eV": 3.61}, "structure": {"cell": {"a": 9.907, "c": 3.249}, "sites": [["Ba", "1a", 0, 0, 0], ["Ca", "1c", "1/3", "2/3", 0], ["Ca", "1f", "2/3", "1/3", 0.5], ["In", "3j", 0.005, 0.3531, 0], ["In", "3k", 0.3525, 0.3482, 0.5], ["O", "3j", 0.1126, 0.8019, 0], ["O", "3j", 0.5316, 0.3975, 0], ["O", "3k", 0.1304, 0.5285, 0.5], ["O", "3k", 0.2859, 0.1017, 0.5]], "relaxed_in": "r²SCAN", "starting_structure": "a calculated one from the Materials Project"}, "ground_state": {"method": "r²SCAN", "program": "dft", "energy_above_hull_meV_per_atom": 0, "magnetic_order": "none"}, "notes_on_the_results": {"notes": ["The bands are r²SCAN's, corrected by a fit to HSE06's own levels at 36 k-points. Near the edges the fit misses a point that is left out of it by about 4 meV, on average.", "The bands have a gap of 3.61 eV, against a gap of 2.75 eV in r²SCAN with spin–orbit coupling.", "Within 0.3 eV of their top, the valence bands have maxima at a point near k = (0, 0, 0.06) (2 valleys), at a point near k = (0.5, 0, 0.33) (6 valleys, 0.10 eV lower), at a point near k = (0.33, 0.33, 0.18) (4 valleys, 0.16 eV lower), at L (3 valleys, 0.17 eV lower) and further off at other points. Here k is in the reciprocal axes of the conventional cell. Valleys with a barrier of under 15 meV between them count as one. Where two bands cross, the interpolation can make the crossing look like a valley.", "The sums count the calculated bands' states within 1.2 eV of the band edges, with BoltzTraP2's limit on the Fermi function's argument (fd._FD_XMAX) set to 60. For the second set, our script finds the mean squared velocity at each energy in bins of 0.005 meV, on up to eight randomly shifted k-meshes.", "BoltzTraP2 interpolated the bands from 277 k-points that symmetry leaves distinct, and misses further points near the edges by about 1 meV. The crystal's lattice planes lie up to 8.6 Å apart, so each k-point near a band edge was put on a line of 16 across the zone, at right angles to those planes. As a check, the sums were repeated with lines of half as many, with other random shifts. That changes the given tables of Seebeck coefficients and conductivities by 2% or less, with a coefficient's size taken as at least 86 μV/K and at most 500.", "The highest power factor is sought among the dopings of 10¹⁷ to 10²¹ per cm³ that give the coefficient the carriers' own sign, and leave the Fermi level within 0.5 eV of the gap. At 600 and 900 K it is still rising at one of those limits.", "The remaining notes are on the crystal's structure and ground state.", "The crystal's relaxation began in space group P3 with 21 atoms in the primitive cell, and ended within 0.03 Å of the higher symmetry of space group P-6."]}, "run_times": {"this_property": ["r²SCAN+SOC single point with band energies, 4 runs (21 atoms, 63 k-points): from 20 s (bands at 6 k-points) to 69 s (bands at 59 k-points) on 16 vCPUs (Intel Xeon), summing to 3.0 min.", "Gaussian-process model of a hybrid's correction to the bands, 3 runs: 1 s each on 4 vCPUs (Intel Xeon), summing to 3 s.", "HSE06+SOC single point with band energies, 4 runs (21 atoms, 20 k-points, light settings): from 3.8 min to 5.5 min (both of those: bands at 6 k-points) on 32 vCPUs (Intel Xeon), summing to 19 min.", "r²SCAN+SOC single point with band energies, 3 runs (21 atoms, 63 k-points): from 2.6 min (bands at 70 k-points) to 3.0 min (bands at 69 k-points) on 16 vCPUs (Intel Xeon), summing to 8.5 min.", "BoltzTraP2, band interpolation and Boltzmann transport, 2 runs (21 atoms): 39 s (38 bands, 277 irreducible k-points) and 41 s (36 bands, 156 irreducible k-points) on 4 vCPUs (Intel Xeon).", "BoltzTraP2, band interpolation and search for valleys (21 atoms, 38 bands, 74 irreducible k-points): 4 s on 4 vCPUs (Intel Xeon).", "Together these used 13 vCPU-hours."]}}